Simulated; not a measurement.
{"property": "core-level binding energies and their shifts (XPS)", "surface": "chlorinated α-Al₂O₃(0001), with 5.1 terminal Cl and 5.1 bridging OH per nm²", "species": "The face's own top atoms, with nothing added.", "structure_from": "r²SCAN+rVV10 in our DFT code relaxed it.", "series": ["Core levels of α-Al₂O₃(0001), changing how the surface is ended"], "slab": "The slab was cut from the bulk crystal, with 4 Al–O₃–Al layers, of which the lowest is held. One HCl was split at each outer Al. Its back has the same ending, which is held too. Here its cell has 14 Cl, 14 H, 56 Al and 84 O in all, on 1.37 nm².", "definition": "A binding energy is the energy that takes one electron out of that atom's core shell, with the other electrons relaxed and the nuclei held, as in the main line of an X-ray photoelectron spectrum (XPS). It counts from the clean face's vacuum level, with the substrate's own lines held where they are on the clean face, as spectra are aligned in practice. A measured spectrum counts from the sample's Fermi level, and so lies several eV lower, so it's the distances between the lines here, the substrate's included, that compare with one. A shift is this line less the other, so that a positive one is a higher binding energy. Its initial-state part is the change in the depth of the shell's Kohn–Sham level without a hole, and its final-state part is the rest, which is negative where the hole is better screened. Satellites, multiplets and vibrations are left out.", "method": "Plane-wave PAW DFT in VASP 6.6.1, in r²SCAN, HSE06 and PBEsol, all on that one structure, with a cutoff of 450 eV, real-space projectors, Gaussian smearing of 0.05 eV, the Γ point, and the Coulomb kernel cut off across the vacuum. The PAW files are Cl_GW, H, Al_GW and O. Each energy is the difference of two self-consistent total energies, with and without the hole (ΔSCF). The hole is spherical and has no spin, and the rest of the core is frozen. The runs have no spin. The electron leaves the slab. Our own classical correction turns the thin slab, with a hole in every cell, into a thick solid with one hole. It treats the hole as a charge in a layered dielectric (after Komsa and Pasquarello, Phys. Rev. Lett. 110, 095505, 2013), whose permittivity is the slab's own answer to a field in r²SCAN. With a hole the bands' fillings are held, with few or no empty bands, so VASP's warnings of too few bands and of their order are expected. The energy is minimised until a step gains under 3 meV, or for at most 16 steps (twice, if those still gain over 30), in PBEsol from the ground state's orbitals, and then in each other functional from the last one's. That aims at the state which grows out of the ground state, though where the hole pulls an empty level down, electrons can drift into it. Charges are Bader's, from critic2, and count the hole's own. They're only a rough guide to a shift, since a hole makes its atom's basin swell, and the border between two atoms of one element moves easily. A bond here is a distance within about 0.4 Å of the sum of two covalent radii.", "scale": "The calculation gives only differences, so each functional is made to match one measured line of each element, which no shift depends on: Cl 2p3/2 at 207.39 eV in HCl gas (as given by Beach, 1985); Al 2p3/2 at 72.7 eV from the Fermi level in aluminium (as given by Preobrajenski et al., 2021), with HSE06 made to match r²SCAN on AlCl3 gas instead; O 1s at 539.9 eV in H2O gas (as given by Ozaki et al., 2016). ", "known_errors": "Our lab check was on OH, water and small molecules on oxides, half of them on TiO₂. r²SCAN missed 14 measured shifts between two lines of one element in one sample by 0.30 eV on average, or 11% of their mean size (HSE06 by 0.31 eV and PBEsol by 0.29 eV), and by 1.1 at most, and had the right sign in 14 of the 14 of 0.2 eV or more. It missed 4 distances between lines of unlike elements by 0.34 eV on average, or 0.16% (HSE06 by 0.26 eV and PBEsol by 0.53 eV), and by 0.5 at most. That met our own marks. It had no case like this one, with such a species on this sort of substrate, so these values' errors may be larger. The scale of Al is set in a metallic crystal, and carries over to other materials less well. On such scales r²SCAN's binding energies of gases were off from measurements by -0.1 to +0.1 eV for Sn, -1.2 to -0.3 eV for Ti, -1.1 to -0.3 eV for Cr, +0.3 to +0.4 eV for Fe and +0.2 to +0.9 eV for Co (at most 0.3%), and no other element was tested. A distance between such a line and another element's has that error too, and shifts between like compounds should be surer. On the molecules by which we chose the PAW files, r²SCAN's shifts differed on average from those of all-electron PySCF, whose whole core relaxes, by 0.09 eV for Cl (3%; 7 molecules; 0.03 eV in the final-state part alone), 0.15 eV for Al (6%; 6 molecules; 0.09 eV in the final-state part alone) and 0.03 eV for O (2%; 8 molecules; 0.05 eV in the final-state part alone). In tests on a few insulators and semiconductors, a line moved by 0.03 eV on average and 0.16 at most with the holes twice as far apart, at the same coverage (21 holes, in PBEsol); by 0.03 eV on average and 0.10 at most with a thicker slab (9 holes, in PBEsol); by 0.01 eV on average and 0.08 at most with a finer k-mesh (15 holes, in PBEsol); by 0.03 eV on average and 0.13 at most with a cutoff of 600 eV and exact projectors (9 holes, in r²SCAN). Between our thin slabs of one compound, the distance of the substrate's own lines from each other varies by up to about 0.4 eV (0.7 in SrTiO₃). A line also depends on its structure: bonds 0.02 Å shorter moved one molecule's Hf 4f by 0.22 eV.", "substrate": {"about": "Its own lines are of a hole on one atom near the clean slab's middle, which is only 6 Å under its outermost atoms, moved by their initial-state shifts to the mean of that element's atoms there.", "binding_energy_eV": {"Al 2p3/2": {"r²SCAN": 81.35, "HSE06": 81.29, "PBEsol": 80.93}, "O 1s": {"r²SCAN": 538.12, "HSE06": 538.08, "PBEsol": 538.04}}, "electronic_permittivity_in_the_slab's_middle_in_r²SCAN": 3.1}, "lines": [{"line": "Cl 2p3/2", "atom": "Cl1", "which_is": "Cl bonded to Al", "atoms_like_it_with_itself": 7, "bond_lengths_ang": {"Al": [2.09]}, "height_over_the_clean_face's_outermost_heavy_atom_ang": 0.0, "binding_energy_eV": {"r²SCAN": 205.65, "HSE06": 205.65, "PBEsol": 205.57}, "in_r²SCAN": {"bader_charge_without_and_with_the_hole_e": [-0.8, 0.05], "correction_for_the_hole's_images_already_included_eV": 2.68}}, {"line": "Al 2p3/2", "atom": "Al2", "which_is": "Al bonded to 3 O and Cl", "atoms_like_it_with_itself": 7, "bond_lengths_ang": {"O": [1.74, 1.75, 1.84], "Cl": [2.09]}, "height_over_the_clean_face's_outermost_heavy_atom_ang": -2.1, "binding_energy_eV": {"r²SCAN": 81.21, "HSE06": 81.18, "PBEsol": 80.89}, "shifts": [{"from": "the substrate's own line", "eV": {"r²SCAN": -0.14, "HSE06": -0.11, "PBEsol": -0.04}, "initial-state_part_in_r²SCAN_eV": -0.4, "final-state_part_in_r²SCAN_eV": 0.26}], "in_r²SCAN": {"bader_charge_without_and_with_the_hole_e": [2.46, 2.87], "correction_for_the_hole's_images_already_included_eV": 2.53}}, {"line": "O 1s", "atom": "O3", "which_is": "O bonded to H and 3 Al", "atoms_like_it_with_itself": 7, "bond_lengths_ang": {"H": [0.97], "Al": [1.84, 1.93, 2.11]}, "height_over_the_clean_face's_outermost_heavy_atom_ang": -2.6, "binding_energy_eV": {"r²SCAN": 540.58, "HSE06": 540.55, "PBEsol": 540.35}, "shifts": [{"from": "the substrate's own line", "eV": {"r²SCAN": 2.45, "HSE06": 2.47, "PBEsol": 2.31}, "initial-state_part_in_r²SCAN_eV": 1.94, "final-state_part_in_r²SCAN_eV": 0.51}], "in_r²SCAN": {"bader_charge_without_and_with_the_hole_e": [-1.53, -0.95], "correction_for_the_hole's_images_already_included_eV": 2.49}}, {"line": "Al 2p3/2", "atom": "Al4", "which_is": "Al bonded to 6 O", "atoms_like_it_with_itself": 14, "bond_lengths_ang": {"O": [1.78, 1.8, 1.9, 1.92, 1.93, 1.98]}, "height_over_the_clean_face's_outermost_heavy_atom_ang": -3.6, "binding_energy_eV": {"r²SCAN": 81.09, "HSE06": 81.03, "PBEsol": 80.7}, "shifts": [{"from": "the substrate's own line", "eV": {"r²SCAN": -0.26, "HSE06": -0.27, "PBEsol": -0.24}, "initial-state_part_in_r²SCAN_eV": -0.36, "final-state_part_in_r²SCAN_eV": 0.1}], "in_r²SCAN": {"bader_charge_without_and_with_the_hole_e": [2.51, 2.99], "range_of_the_like_atoms'_initial-state_shifts_from_this_one_eV": [0.0, 0.31], "correction_for_the_hole's_images_already_included_eV": 2.43}}, {"line": "O 1s", "atom": "O5", "which_is": "O bonded to 3 Al", "atoms_like_it_with_itself": 14, "bond_lengths_ang": {"Al": [1.75, 1.8, 1.86]}, "height_over_the_clean_face's_outermost_heavy_atom_ang": -2.8, "binding_energy_eV": {"r²SCAN": 537.76, "HSE06": 537.72, "PBEsol": 537.7}, "shifts": [{"from": "the substrate's own line", "eV": {"r²SCAN": -0.36, "HSE06": -0.36, "PBEsol": -0.34}, "initial-state_part_in_r²SCAN_eV": -0.57, "final-state_part_in_r²SCAN_eV": 0.21}], "in_r²SCAN": {"bader_charge_without_and_with_the_hole_e": [-1.65, -0.93], "correction_for_the_hole's_images_already_included_eV": 2.47}}], "agreement_of_the_functionals": {"shifts_whose_sign_they_agree_on": 3, "shifts_whose_sign_they_disagree_on": 0, "other_shifts_within_0.1_eV_of_zero_in_one_or_more": 1, "their_mean_span": "0.08 eV, or 10% of the shifts' mean size"}, "structure": {"about": "In Å, with z along the outward normal. The atoms with lines are numbered, and the slab's nearest atoms follow.", "cell_ang": [[12.576, 0.0, 0.0], [-6.288, 10.891, 0.0], [0.0, 0.0, 22.0]], "atoms": ["Cl1 0.00 0.00 0.00", "Al2 0.91 -4.74 -2.09", "O3 3.15 -2.75 -2.63", "Al4 2.62 0.32 -3.65", "O5 1.47 -7.87 -2.83", "H 2.60 -2.86 -1.83", "O 2.36 -5.39 -2.80", "O 0.58 -3.20 -2.83", "Al 1.81 -9.41 -2.09", "O 1.46 -0.73 -2.80", "Al -0.08 -7.46 -3.65", "O 4.17 -0.09 -2.83", "O -0.45 -5.86 -2.63", "Al 4.51 -1.63 -2.09", "Al 2.52 -6.85 -3.98", "O 2.84 -1.07 -4.93", "O 3.65 1.37 -4.88", "Al 3.51 -4.34 -3.65", "O 2.25 1.92 -2.63", "O 1.21 0.90 -4.92", "Al 0.02 -0.08 -2.09", "Cl 0.89 -4.67 0.00", "Al 1.63 -2.18 -3.98", "H -0.99 -5.97 -1.83", "H 3.50 -7.53 -1.83", "H 1.71 1.81 -1.83", "O 0.95 -6.41 -4.88", "Al 2.55 0.42 -6.25", "O 4.05 -7.42 -2.63"]}, "run_times": ["the ground state of a slab in VASP, in PBEsol and then r²SCAN and then HSE06, with its answer to a field (168 atoms): 2,108 s on 16 vCPUs (AMD EPYC).", "a core hole of a slab in VASP, in PBEsol and then r²SCAN and then HSE06, 7 runs (168 atoms): 1,253 to 2,275 s each on 16 vCPUs (AMD EPYC, Intel Xeon)."]}